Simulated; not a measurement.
{"formula": "Zr3VTe8", "space_group": "C2/m", "property": "relaxed structure and formation energy", "method": {"name": "r²SCAN+rVV10", "program": "dft", "known_error": "On layered crystals in our tests, it missed measured formation enthalpies by 0.08 eV per atom and volumes by 1.9% on average. Its competing phases and elements may have used any of our builds. Put on one zero, their energies agreed within 0.13 meV per atom in nine of ten, but about one magnetic run in fifty ended in another state."}, "notes": ["A learned potential took the relaxation's first steps, and DFT finished it. No distortion of lower symmetry was looked for, except any that an order of spins or orbitals brings, so the crystal may be unstable against one.", "The values with spin–orbit coupling rest on a further run, with no atom moved and the spins started along c. All the others leave it out.", "The hull is built from a list of measured and predicted phases of these elements, in the same method. Most of those were relaxed by a learned potential and then loosely by DFT, which in a few left the potential's cell as it was.", "In our tests the cohesive energies of 22 transition metals missed by 0.4 eV per atom on average, and a compound carries its elements' errors in proportion.", "The states at the Fermi level are averaged over about 0.1 eV.", "A label such as Zr1 counts that element's sites, in the structure's order.", "The formation energy is relative to ω-Zr (lower in r²SCAN+rVV10 than its usual form), bcc V and trigonal Te.", "Our list of phases has no other structure of this formula, so none was compared.", "r²SCAN+rVV10 can give a metal moments that are too large, or that the real one lacks, and can choose the wrong order."], "caution": "Some of these results are doubtful; see the notes after them.", "structure": {"cell": {"a": 13.495, "b": 7.793, "c": 8.349, "beta": 122.78}, "sites": [["Zr", "2a", 0, 0, 0], ["Zr", "4e", 0.25, 0.25, 0], ["V", "2b", 0, 0.5, 0], ["Te", "4i", 0.2536, 0, 0.2595], ["Te", "4i", 0.2549, 0, 0.7492], ["Te", "8j", 0.0034, 0.2586, 0.2506]], "relaxed_in": "r²SCAN+rVV10", "before_relaxation": {"source": "a calculated one from the Alexandria database", "space_group": "C2/m", "cell": {"a": 13.482, "b": 7.772, "c": 8.813, "beta": 122.65}, "sites": [["Zr", "2a", 0, 0, 0], ["Zr", "4e", 0.25, 0.25, 0], ["V", "2b", 0, 0.5, 0], ["Te", "4i", 0.2547, 0, 0.2498], ["Te", "4i", 0.2556, 0, 0.7603], ["Te", "8j", 0.0046, 0.2601, 0.2398]]}}, "values": {"formation_energy_eV_per_atom": -0.866, "energy_above_hull_meV_per_atom": 63, "cohesive_energy_eV_per_atom": 4.44, "band_gap_eV": 0.0, "states_at_fermi_level_per_eV_per_atom": 0.43, "unenhanced_sommerfeld_coefficient_mJ_per_K2_per_mol_of_atoms": 1.01, "density_g_per_cm3": 6.05, "volume_Å3_per_atom": 30.76, "magnetic_order": "ferromagnetic", "kind_of_order_is_decided_in_this_method": false, "net_moment_μB_per_formula_unit": 1.79, "formation_energy_with_spin_orbit_eV_per_atom": -0.866, "band_gap_with_spin_orbit_eV": 0.0, "states_at_fermi_level_with_spin_orbit_per_eV_per_atom": 0.45, "dimensions_of_bonding": 2, "is_polar": false, "nearest_neighbours_Å": {"V–Te": 2.8, "Zr–Te": 2.89}, "neighbours": {"Zr1": "6 Te at 2.89 Å [ZrTe₆ octahedron, angles 85 to 95°]", "Zr2": "6 Te at 2.89 Å [ZrTe₆ octahedron, angles 85 to 95°]", "V": "6 Te at 2.80 Å [VTe₆ octahedron, angles 85 to 95°]", "Te1": "3 Zr at 2.89 Å", "Te2": "1 V at 2.80 Å and 2 Zr at 2.89 Å", "Te3": "1 V at 2.80 Å and 2 Zr at 2.89 Å"}, "shortest_distances_of_other_pairs_Å": {"Zr–Zr": 3.9, "Zr–V": 3.9}, "lowest_mixture_of_other_formulas": [{"formula": "ZrTe2", "space_group": "P-3m1", "share_of_atoms": 0.75, "formation_energy_eV_per_atom": -1.057, "structure_is_from": "the Materials Project"}, {"formula": "VTe2", "space_group": "Pa-3", "share_of_atoms": 0.25, "formation_energy_eV_per_atom": -0.547, "structure_is_by_analogy": true}], "energy_above_that_mixture_meV_per_atom": 63}, "notes_on_the_results": {"notes": ["Another state ties with parallel spins, which are shown by convention.", "The crystal's structure is within 0.1 Å of space group R-3m.", "Through its 6 Te, each Zr shares edges with 4 Zr and 2 V. Through its 6 Te, V shares edges with 6 Zr.", "The strongest bonds, judged by their lengths, form layers, and the shortest contact between those is Te–Te at 4.06 Å.", "The magnetic order is undecided, since the lowest states are too close to rank with confidence."]}, "run_times": {"relaxation_and_ground_state": ["The learned potential PET-OMat, first guess at the structure, which DFT may not use (12 atoms): 10 s on 4 vCPUs (AMD EPYC).", "r²SCAN+rVV10 single point (12 atoms, 3×3×3 k-mesh, spin-polarised): 31 s on 4 vCPUs (AMD EPYC).", "r²SCAN+rVV10 single point, 10 runs (light settings): from 9 s (12 atoms, 100 k-points) to 3.6 min (48 atoms, 48 k-points, spin-polarised) on 16 vCPUs (AMD EPYC), summing to 9.7 min.", "r²SCAN+rVV10 relaxation, 9 runs (spin-polarised): from 28 s (12 atoms, 120 k-points, 2 steps) to 2.8 min (24 atoms, 144 k-points, 5 steps) on 16 vCPUs (AMD EPYC), summing to 12 min.", "r²SCAN+rVV10 single point with band energies (12 atoms, 288 k-points, bands at 198 k-points, spin-polarised): 70 s on 16 vCPUs (AMD EPYC).", "r²SCAN+rVV10 single point with density of states (12 atoms, 60 k-points, 480-point k-mesh for the density of states, spin-polarised): 33 s on 16 vCPUs (AMD EPYC).", "r²SCAN+rVV10+SOC single point with density of states (12 atoms, 60 k-points, 480-point k-mesh for the density of states): 2.0 min on 16 vCPUs (AMD EPYC).", "Together these used 6.8 vCPU-hours."]}}